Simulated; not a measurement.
{"formula": "SrNb2O4", "space_group": "Pbcm", "property": "point defect", "of": {"defect": "S on O's site", "site": ["O", "4d", 0.4876, 0.6461, 0.25]}, "method": {"name": "HSE06 supercell at one k-point, with the atoms held where r²SCAN left them after a search in PBEsol, and corrected for its size", "program": "VASP 6.6.1, with our DFT code for the band gap and the permittivities, and pydefect 0.10.1 for the correction", "known_error": "This sort of defect wasn't checked systematically, but donors' levels deeper than 0.1 eV were 0.3 eV from measured ones on average, and anion vacancies' 0.5 eV."}, "notes": ["An electron that might trap itself beside it wasn't sought. Only the nearest neighbours are listed, so longer bonds may be left out.", "The remaining notes are on the crystal's structure and ground state.", "The gap in r²SCAN is typically 20 to 30% too narrow, by our tests."], "structure": {"cell": {"a": 5.092, "b": 12.537, "c": 5.879}, "sites": [["Sr", "4d", 0.1987, 0.0036, 0.25], ["Nb", "4c", 0.3454, 0.25, 0], ["Nb", "4d", 0.1572, 0.7472, 0.25], ["O", "4d", 0.4876, 0.6461, 0.25], ["O", "4d", 0.4886, 0.8507, 0.25], ["O", "8e", 0.0093, 0.1445, 0.5044]], "relaxed_in": "r²SCAN", "starting_structure": "a calculated one from the Materials Project"}, "values": {"host_band_gap_eV": 1.89, "stable_charges": [0], "transition_levels": []}, "ground_state": {"method": "r²SCAN", "program": "our DFT code", "energy_above_hull_meV_per_atom": 0, "magnetic_order": "none"}, "notes_on_the_results": {"notes": ["Charges from +2 to −2 were calculated, in a supercell of 112 atoms whose images lie 11.8 Å apart. There, at one mean-value k-point, away from Γ, VASP relaxed 15 defect structures with PBEsol, and then, with r²SCAN, the best at each charge that the defect held. A relaxation stops, often at its first step in the second functional, once it is predicted to gain under 4 meV more in the first or 8 meV in the second, and that gain is counted. One that runs out of steps may have up to 50 meV left. The size correction (after Kumagai and Oba) uses a static permittivity of 8.0 to 14.1 by axis. Of three sites it is on the one that is lowest at a charge of 0, by 0.13 and 0.59 eV in PBEsol. Its other charges were started only there, and on another site its levels may differ.", "VASP then ran HSE06 on three of the defect's structures and on the perfect cell, with the atoms held. Those are the states that were stable in r²SCAN or might become so, and the hybrid hasn't tested any other charge. The valence-band top is the perfect cell's highest level, moved by r²SCAN's step from its k-point to the true top, and the gap of 1.9 eV is HSE06's by our DFT code.", "The defect is neutral at every Fermi level, with no level found in the gap. No positive state was found to be stable in the gap. No negative state was found to be stable in the gap (though the crossing (0/−1) lies only 0.04 eV inside the conduction band).", "Counting from the valence-band top, the study from r²SCAN's energies, in the same gap, has no level in the gap.", "At a charge of 0, it has 3 Nb at 2.38 to 2.53 Å, 1 Sr at 2.64 Å and 2 O at 2.90 Å, where O had 3 Nb at 2.11 to 2.14 Å, 1 Sr at 2.40 Å and 3 O at 2.57 to 2.94 Å (of which 1 O is now 3.03 Å away), and lies 0.5 Å off the site."]}, "run_times": {"this_property": ["Our DFT code, r²SCAN single point (28 atoms, 24 k-points): 16 s on 4 vCPUs (Intel Xeon 6975P-C).", "Our DFT code, HSE06 single point with band energies (28 atoms, 64 k-points, bands at 3 k-points): 2.8 min on 32 vCPUs (AMD EPYC).", "Our DFT code, r²SCAN single point with band energies (28 atoms, 64 k-points, bands at 4 k-points): 27 s on 4 vCPUs (AMD EPYC).", "Our DFT code, r²SCAN DFPT Γ-point phonons, permittivity and Born charges with their ground state (28 atoms, 48 k-points, further k-points of its own for the field's response): 2.4 min on 16 vCPUs (AMD EPYC).", "pydefect, finite-size charge corrections, 21 runs: 2 to 5 s each on 4 vCPUs, summing to 59 s.", "Its runs, timed or not, include those on the perfect crystal, and the semilocal search for the defect's structures."]}}